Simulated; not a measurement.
{"series": "Core levels after adsorption of AlMe2Cl on monoclinic ZrO₂(-111)", "what_changes": "how the surface is ended", "about": "These values are gathered from the members' own records, and the series may have further members that aren't given here. A pair of members is compared in the methods that have both. The methods disagree on it if two put it in opposite orders, each by more than any stated margin, and it's otherwise too close to tell if one is within that margin. Signs are counted likewise. A percentage is null where the mean size is within the margin. Agreement between methods doesn't show that they're right.", "quantities": [{"quantity": "Al 2p3/2 binding energy from the clean face's vacuum level, in eV", "methods_and_checks": ["Plane-wave PAW DFT in VASP 6.6.1, as the difference of total energies with and without a core hole, corrected on a surface for the hole's periodic images. Each functional takes the same structure, which r²SCAN+rVV10 in our DFT code relaxed, mostly from a learned potential's proposal. Each element's binding energies are tied to one measured line, so the functionals' agreement on their size shows little, and it's their changes between members that test them. The runs have a frozen core, and on our test molecules r²SCAN's 2p shifts of Al, Si, P and S were on average 6 to 7% larger than all-electron PySCF's, by up to 0.6 eV, and some metals' were off by as large a share or more. A small shift whose initial- and final-state parts nearly cancel can be off by a larger one. A member with unlike atoms of an element gives the sort that its note names. Unless the quantity names an element, that atom can be of another element from one member to the next, as the one that binds comes first. Outside metals each face has its own zero, its vacuum level, so a change of binding energy between faces includes that of their potentials, and spectra wouldn't show it as it stands. Members can differ in their site and coverage, and their own records have the known errors."], "members": [{"member": "bare monoclinic ZrO₂(-111)", "note": "2p3/2 of Al in AlMe2Cl, bonded to 2 C and Cl, and to O of the surface; its sort is unchecked against measurements", "r²SCAN": 78.23, "HSE06": 78.2, "PBEsol": 78.13}, {"member": "hydroxylated monoclinic ZrO₂(-111), with 4.5 bridging OH per nm²", "note": "2p3/2 of Al in AlMe2Cl, bonded to 2 C and Cl, and to 2 O of the surface; its own record has a doubt; its sort is unchecked against measurements", "r²SCAN": 77.74, "HSE06": 77.7, "PBEsol": 77.61}], "agreement": {"margin": 0.1, "all methods": {"on_each_member's_sign": {"agree": 2, "disagree": 0}, "on_each_pair's_order": {"agree": 1, "disagree": 0}}, "HSE06 against r²SCAN": {"on_each_member's_sign": {"agree": 2, "disagree": 0}, "on_each_pair's_order": {"agree": 1, "disagree": 0}, "mean_difference": -0.035, "mean_absolute_difference_as_percent_of_the_mean_size": 0.0, "mean_absolute_difference_in_changes_between_members_as_percent_of_their_mean_size": 2.0}, "PBEsol against r²SCAN": {"on_each_member's_sign": {"agree": 2, "disagree": 0}, "on_each_pair's_order": {"agree": 1, "disagree": 0}, "mean_difference": -0.115, "mean_absolute_difference_as_percent_of_the_mean_size": 0.1, "mean_absolute_difference_in_changes_between_members_as_percent_of_their_mean_size": 6.1}}}, {"quantity": "shift from free AlMe2Cl's Al bonded to 2 C and Cl, in eV", "methods_and_checks": ["Plane-wave PAW DFT in VASP 6.6.1, as the difference of total energies with and without a core hole, corrected on a surface for the hole's periodic images. Each functional takes the same structure, which r²SCAN+rVV10 in our DFT code relaxed, mostly from a learned potential's proposal. Each element's binding energies are tied to one measured line, so the functionals' agreement on their size shows little, and it's their changes between members that test them. The runs have a frozen core, and on our test molecules r²SCAN's 2p shifts of Al, Si, P and S were on average 6 to 7% larger than all-electron PySCF's, by up to 0.6 eV, and some metals' were off by as large a share or more. A small shift whose initial- and final-state parts nearly cancel can be off by a larger one. A member with unlike atoms of an element gives the sort that its note names. Unless the quantity names an element, that atom can be of another element from one member to the next, as the one that binds comes first. Outside metals each face has its own zero, its vacuum level, so a change of binding energy between faces includes that of their potentials, and spectra wouldn't show it as it stands. Members can differ in their site and coverage, and their own records have the known errors."], "members": [{"member": "bare monoclinic ZrO₂(-111)", "note": "2p3/2 of Al in AlMe2Cl, bonded to 2 C and Cl, and to O of the surface; counted from free AlMe2Cl's Al bonded to 2 C and Cl; its sort is unchecked against measurements", "r²SCAN": -2.22, "HSE06": -2.23, "PBEsol": -2.24}, {"member": "hydroxylated monoclinic ZrO₂(-111), with 4.5 bridging OH per nm²", "note": "2p3/2 of Al in AlMe2Cl, bonded to 2 C and Cl, and to 2 O of the surface; counted from free AlMe2Cl's Al bonded to 2 C and Cl; its own record has a doubt; its sort is unchecked against measurements", "r²SCAN": -2.71, "HSE06": -2.73, "PBEsol": -2.76}], "agreement": {"margin": 0.1, "all methods": {"on_each_member's_sign": {"agree": 2, "disagree": 0}, "on_each_pair's_order": {"agree": 1, "disagree": 0}}, "HSE06 against r²SCAN": {"on_each_member's_sign": {"agree": 2, "disagree": 0}, "on_each_pair's_order": {"agree": 1, "disagree": 0}, "mean_difference": -0.015, "mean_absolute_difference_as_percent_of_the_mean_size": 0.6, "mean_absolute_difference_in_changes_between_members_as_percent_of_their_mean_size": 2.0}, "PBEsol against r²SCAN": {"on_each_member's_sign": {"agree": 2, "disagree": 0}, "on_each_pair's_order": {"agree": 1, "disagree": 0}, "mean_difference": -0.035, "mean_absolute_difference_as_percent_of_the_mean_size": 1.4, "mean_absolute_difference_in_changes_between_members_as_percent_of_their_mean_size": 6.1}}}, {"quantity": "Cl 2p3/2 binding energy from the clean face's vacuum level, in eV", "methods_and_checks": ["Plane-wave PAW DFT in VASP 6.6.1, as the difference of total energies with and without a core hole, corrected on a surface for the hole's periodic images. Each functional takes the same structure, which r²SCAN+rVV10 in our DFT code relaxed, mostly from a learned potential's proposal. Each element's binding energies are tied to one measured line, so the functionals' agreement on their size shows little, and it's their changes between members that test them. The runs have a frozen core, and on our test molecules r²SCAN's 2p shifts of Al, Si, P and S were on average 6 to 7% larger than all-electron PySCF's, by up to 0.6 eV, and some metals' were off by as large a share or more. A small shift whose initial- and final-state parts nearly cancel can be off by a larger one. A member with unlike atoms of an element gives the sort that its note names. Unless the quantity names an element, that atom can be of another element from one member to the next, as the one that binds comes first. Outside metals each face has its own zero, its vacuum level, so a change of binding energy between faces includes that of their potentials, and spectra wouldn't show it as it stands. Members can differ in their site and coverage, and their own records have the known errors."], "members": [{"member": "bare monoclinic ZrO₂(-111)", "note": "2p3/2 of Cl in AlMe2Cl, bonded to Al, and to Zr of the surface; its sort is unchecked against measurements", "r²SCAN": 204.09, "HSE06": 204.09, "PBEsol": 204.09}, {"member": "hydroxylated monoclinic ZrO₂(-111), with 4.5 bridging OH per nm²", "note": "2p3/2 of Cl in AlMe2Cl, bonded to Al, and to Zr of the surface; its own record has a doubt; its sort is unchecked against measurements", "r²SCAN": 202.7, "HSE06": 202.68, "PBEsol": 202.78}], "agreement": {"margin": 0.1, "all methods": {"on_each_member's_sign": {"agree": 2, "disagree": 0}, "on_each_pair's_order": {"agree": 1, "disagree": 0}}, "HSE06 against r²SCAN": {"on_each_member's_sign": {"agree": 2, "disagree": 0}, "on_each_pair's_order": {"agree": 1, "disagree": 0}, "mean_difference": -0.01, "mean_absolute_difference_as_percent_of_the_mean_size": 0.0, "mean_absolute_difference_in_changes_between_members_as_percent_of_their_mean_size": 1.4}, "PBEsol against r²SCAN": {"on_each_member's_sign": {"agree": 2, "disagree": 0}, "on_each_pair's_order": {"agree": 1, "disagree": 0}, "mean_difference": 0.04, "mean_absolute_difference_as_percent_of_the_mean_size": 0.0, "mean_absolute_difference_in_changes_between_members_as_percent_of_their_mean_size": 5.8}}}, {"quantity": "shift from free AlMe2Cl's Cl bonded to Al, in eV", "methods_and_checks": ["Plane-wave PAW DFT in VASP 6.6.1, as the difference of total energies with and without a core hole, corrected on a surface for the hole's periodic images. Each functional takes the same structure, which r²SCAN+rVV10 in our DFT code relaxed, mostly from a learned potential's proposal. Each element's binding energies are tied to one measured line, so the functionals' agreement on their size shows little, and it's their changes between members that test them. The runs have a frozen core, and on our test molecules r²SCAN's 2p shifts of Al, Si, P and S were on average 6 to 7% larger than all-electron PySCF's, by up to 0.6 eV, and some metals' were off by as large a share or more. A small shift whose initial- and final-state parts nearly cancel can be off by a larger one. A member with unlike atoms of an element gives the sort that its note names. Unless the quantity names an element, that atom can be of another element from one member to the next, as the one that binds comes first. Outside metals each face has its own zero, its vacuum level, so a change of binding energy between faces includes that of their potentials, and spectra wouldn't show it as it stands. Members can differ in their site and coverage, and their own records have the known errors."], "members": [{"member": "bare monoclinic ZrO₂(-111)", "note": "2p3/2 of Cl in AlMe2Cl, bonded to Al, and to Zr of the surface; counted from free AlMe2Cl's Cl bonded to Al; its sort is unchecked against measurements", "r²SCAN": -1.26, "HSE06": -1.24, "PBEsol": -1.28}, {"member": "hydroxylated monoclinic ZrO₂(-111), with 4.5 bridging OH per nm²", "note": "2p3/2 of Cl in AlMe2Cl, bonded to Al, and to Zr of the surface; counted from free AlMe2Cl's Cl bonded to Al; its own record has a doubt; its sort is unchecked against measurements", "r²SCAN": -2.65, "HSE06": -2.64, "PBEsol": -2.58}], "agreement": {"margin": 0.1, "all methods": {"on_each_member's_sign": {"agree": 2, "disagree": 0}, "on_each_pair's_order": {"agree": 1, "disagree": 0}}, "HSE06 against r²SCAN": {"on_each_member's_sign": {"agree": 2, "disagree": 0}, "on_each_pair's_order": {"agree": 1, "disagree": 0}, "mean_difference": 0.015, "mean_absolute_difference_as_percent_of_the_mean_size": 0.8, "mean_absolute_difference_in_changes_between_members_as_percent_of_their_mean_size": 0.7}, "PBEsol against r²SCAN": {"on_each_member's_sign": {"agree": 2, "disagree": 0}, "on_each_pair's_order": {"agree": 1, "disagree": 0}, "mean_difference": 0.025, "mean_absolute_difference_as_percent_of_the_mean_size": 2.3, "mean_absolute_difference_in_changes_between_members_as_percent_of_their_mean_size": 6.5}}}, {"quantity": "C 1s binding energy from the clean face's vacuum level, in eV", "methods_and_checks": ["Plane-wave PAW DFT in VASP 6.6.1, as the difference of total energies with and without a core hole, corrected on a surface for the hole's periodic images. Each functional takes the same structure, which r²SCAN+rVV10 in our DFT code relaxed, mostly from a learned potential's proposal. Each element's binding energies are tied to one measured line, so the functionals' agreement on their size shows little, and it's their changes between members that test them. The runs have a frozen core, and on our test molecules r²SCAN's 2p shifts of Al, Si, P and S were on average 6 to 7% larger than all-electron PySCF's, by up to 0.6 eV, and some metals' were off by as large a share or more. A small shift whose initial- and final-state parts nearly cancel can be off by a larger one. A member with unlike atoms of an element gives the sort that its note names. Unless the quantity names an element, that atom can be of another element from one member to the next, as the one that binds comes first. Outside metals each face has its own zero, its vacuum level, so a change of binding energy between faces includes that of their potentials, and spectra wouldn't show it as it stands. Members can differ in their site and coverage, and their own records have the known errors."], "members": [{"member": "bare monoclinic ZrO₂(-111)", "note": "1s of C in AlMe2Cl, bonded to 3 H and Al, and to Zr of the surface; its sort is unchecked against measurements", "r²SCAN": 288.57, "HSE06": 288.63, "PBEsol": 288.65}, {"member": "hydroxylated monoclinic ZrO₂(-111), with 4.5 bridging OH per nm²", "note": "1s of C in AlMe2Cl, bonded to 3 H and Al; the mean of 1 at 287.80 and 1 at 288.02 in r²SCAN; its own record has a doubt; its sort is unchecked against measurements", "r²SCAN": 287.91, "HSE06": 287.96, "PBEsol": 288.0}], "agreement": {"margin": 0.1, "all methods": {"on_each_member's_sign": {"agree": 2, "disagree": 0}, "on_each_pair's_order": {"agree": 1, "disagree": 0}}, "HSE06 against r²SCAN": {"on_each_member's_sign": {"agree": 2, "disagree": 0}, "on_each_pair's_order": {"agree": 1, "disagree": 0}, "mean_difference": 0.055, "mean_absolute_difference_as_percent_of_the_mean_size": 0.0, "mean_absolute_difference_in_changes_between_members_as_percent_of_their_mean_size": 1.5}, "PBEsol against r²SCAN": {"on_each_member's_sign": {"agree": 2, "disagree": 0}, "on_each_pair's_order": {"agree": 1, "disagree": 0}, "mean_difference": 0.085, "mean_absolute_difference_as_percent_of_the_mean_size": 0.0, "mean_absolute_difference_in_changes_between_members_as_percent_of_their_mean_size": 1.5}}}, {"quantity": "shift from free AlMe2Cl's C bonded to 3 H and Al, in eV", "methods_and_checks": ["Plane-wave PAW DFT in VASP 6.6.1, as the difference of total energies with and without a core hole, corrected on a surface for the hole's periodic images. Each functional takes the same structure, which r²SCAN+rVV10 in our DFT code relaxed, mostly from a learned potential's proposal. Each element's binding energies are tied to one measured line, so the functionals' agreement on their size shows little, and it's their changes between members that test them. The runs have a frozen core, and on our test molecules r²SCAN's 2p shifts of Al, Si, P and S were on average 6 to 7% larger than all-electron PySCF's, by up to 0.6 eV, and some metals' were off by as large a share or more. A small shift whose initial- and final-state parts nearly cancel can be off by a larger one. A member with unlike atoms of an element gives the sort that its note names. Unless the quantity names an element, that atom can be of another element from one member to the next, as the one that binds comes first. Outside metals each face has its own zero, its vacuum level, so a change of binding energy between faces includes that of their potentials, and spectra wouldn't show it as it stands. Members can differ in their site and coverage, and their own records have the known errors."], "members": [{"member": "bare monoclinic ZrO₂(-111)", "note": "1s of C in AlMe2Cl, bonded to 3 H and Al, and to Zr of the surface; counted from free AlMe2Cl's C bonded to 3 H and Al; its sort is unchecked against measurements", "r²SCAN": -1.34, "HSE06": -1.31, "PBEsol": -1.35}, {"member": "hydroxylated monoclinic ZrO₂(-111), with 4.5 bridging OH per nm²", "note": "1s of C in AlMe2Cl, bonded to 3 H and Al; the mean of 1 at -2.11 and 1 at -1.89 in r²SCAN; counted from free AlMe2Cl's C bonded to 3 H and Al; its own record has a doubt; its sort is unchecked against measurements", "r²SCAN": -2.0, "HSE06": -1.98, "PBEsol": -1.99}], "agreement": {"margin": 0.1, "all methods": {"on_each_member's_sign": {"agree": 2, "disagree": 0}, "on_each_pair's_order": {"agree": 1, "disagree": 0}}, "HSE06 against r²SCAN": {"on_each_member's_sign": {"agree": 2, "disagree": 0}, "on_each_pair's_order": {"agree": 1, "disagree": 0}, "mean_difference": 0.025, "mean_absolute_difference_as_percent_of_the_mean_size": 1.5, "mean_absolute_difference_in_changes_between_members_as_percent_of_their_mean_size": 1.5}, "PBEsol against r²SCAN": {"on_each_member's_sign": {"agree": 2, "disagree": 0}, "on_each_pair's_order": {"agree": 1, "disagree": 0}, "mean_difference": 0.0, "mean_absolute_difference_as_percent_of_the_mean_size": 0.6, "mean_absolute_difference_in_changes_between_members_as_percent_of_their_mean_size": 3.0}}}, {"quantity": "shift from the substrate's own line, of a surface atom that the species has changed, in eV", "methods_and_checks": ["Plane-wave PAW DFT in VASP 6.6.1, as the difference of total energies with and without a core hole, corrected on a surface for the hole's periodic images. Each functional takes the same structure, which r²SCAN+rVV10 in our DFT code relaxed, mostly from a learned potential's proposal. Each element's binding energies are tied to one measured line, so the functionals' agreement on their size shows little, and it's their changes between members that test them. The runs have a frozen core, and on our test molecules r²SCAN's 2p shifts of Al, Si, P and S were on average 6 to 7% larger than all-electron PySCF's, by up to 0.6 eV, and some metals' were off by as large a share or more. A small shift whose initial- and final-state parts nearly cancel can be off by a larger one. A member with unlike atoms of an element gives the sort that its note names. Unless the quantity names an element, that atom can be of another element from one member to the next, as the one that binds comes first. Outside metals each face has its own zero, its vacuum level, so a change of binding energy between faces includes that of their potentials, and spectra wouldn't show it as it stands. Members can differ in their site and coverage, and their own records have the known errors."], "members": [{"member": "bare monoclinic ZrO₂(-111)", "note": "3d5/2 of surface Zr bonded to 6 O, and to Cl of the species; its sort is unchecked against measurements", "r²SCAN": 0.08, "HSE06": 0.1, "PBEsol": 0.05}, {"member": "hydroxylated monoclinic ZrO₂(-111), with 4.5 bridging OH per nm²", "note": "3d5/2 of surface Zr bonded to 6 O, and to Cl of the species; its own record has a doubt; its sort is unchecked against measurements", "r²SCAN": 0.13, "HSE06": 0.14, "PBEsol": 0.13}], "agreement": {"margin": 0.1, "all methods": {"on_each_member's_sign": {"agree": 1, "disagree": 0, "too_close_to_tell": 1}, "on_each_pair's_order": {"agree": 0, "disagree": 0, "too_close_to_tell": 1}}, "HSE06 against r²SCAN": {"on_each_member's_sign": {"agree": 1, "disagree": 0, "too_close_to_tell": 1}, "on_each_pair's_order": {"agree": 0, "disagree": 0, "too_close_to_tell": 1}, "mean_difference": 0.015, "mean_absolute_difference_as_percent_of_the_mean_size": 14.3, "mean_absolute_difference_in_changes_between_members_as_percent_of_their_mean_size": null}, "PBEsol against r²SCAN": {"on_each_member's_sign": {"agree": 1, "disagree": 0, "too_close_to_tell": 1}, "on_each_pair's_order": {"agree": 0, "disagree": 0, "too_close_to_tell": 1}, "mean_difference": -0.015, "mean_absolute_difference_as_percent_of_the_mean_size": 14.3, "mean_absolute_difference_in_changes_between_members_as_percent_of_their_mean_size": null}}}]}